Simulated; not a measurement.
{"formula": "Rb2NiFeSe4", "space_group": "Fddd", "property": "magnetic ground state among collinear orders", "method": {"name": "r²SCAN+rVV10", "program": "dft", "known_error": "On insulators without a U in our tests, it told rightly whether a magnet has a net moment or is an antiferromagnet in 124 of 135, missed measured ordered moments by 0.4 μB on average, and gave an order to 9 of 22 that really have none. Its competing phases and elements may have used any of our builds. Put on one zero, their energies agreed within 0.13 meV per atom in nine of ten, but about one magnetic run in fifty ended in another state."}, "notes": ["The moments are spins alone, and a site's is that within a sphere whose radius is about 0.4 of its atom's shortest bond.", "r²SCAN's large moments can open a gap in a chalcogenide or pnictide of Fe, Co or Ni that is really a metal, as FeSe is, though a real gap may also be over twice as wide."], "caution": "Some of these results are doubtful; see the notes after them.", "structure": {"origin_choice": 2, "cell": {"a": 5.705, "b": 13.349, "c": 23.749}, "sites": [["Rb", "16g", 0.125, 0.125, 0.4447], ["Ni", "8a", 0.125, 0.125, 0.125], ["Fe", "8b", 0.125, 0.125, 0.625], ["Se", "32h", 0.1278, 0.2786, 0.9303]], "relaxed_in": "r²SCAN+rVV10", "starting_structure": "a calculated one from the Alexandria database"}, "values": {"magnetic_order": "ferrimagnetic", "kind_of_order_is_decided_in_this_method": true, "net_moment_μB_per_formula_unit": 2.0, "magnetisation_T": 0.1, "site_moments_μB": {"Ni": -1.14, "Fe": 3.22, "Se": -0.03}, "list_of_orders": [{"order": "the ground state's order (spins opposed in all of the Fe–Ni pairs at 2.85 Å, all at 6.67 Å and none of the Ni–Ni pairs at 6.96 Å)", "energy_meV_per_magnetic_atom": 0}, {"order": "spins opposed in all of the Fe–Ni pairs at 2.85 Å, all at 6.67 Å and half of the Ni–Ni pairs at 6.96 Å", "energy_meV_per_magnetic_atom": 4.5}, {"order": "spins opposed in all of the Fe–Ni pairs at 2.85 Å, all at 6.67 Å and all of the Ni–Ni pairs at 6.96 Å", "energy_meV_per_magnetic_atom": 8.5}]}, "ground_state": {"method": "r²SCAN+rVV10", "program": "dft", "energy_above_hull_meV_per_atom": 43}, "notes_on_the_results": {"notes": ["By their coarse meshes of k-points, the list's energies can be several meV off.", "Spins are opposed in all of the Fe–Ni pairs at 2.85 Å.", "This is the lowest state found from 15 collinear starts. The list's distances and energies, per Ni or Fe atom, are from rougher runs with fewer k-points, on the structure relaxed from parallel spins. Some spins of a parallel start turned over by themselves, so there is no relaxed parallel state to compare with. One of the rougher runs did end with its spins parallel on Fe with Ni opposed, at +156 on the list's scale. The list leaves out further states, from +14.6 up."]}}